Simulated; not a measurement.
{"material": "amorphous SiO₂/largely crystalline HfO₂ with an oxide layer of Li, at 3.6×10¹⁴ cations/cm²", "family": "thinner and thicker dipole layers between amorphous silica and largely crystalline hafnia", "design": {"dopant": "Li", "codopant": null, "share": 50, "cations": 4}, "added_cations_1e14_per_cm2": {"Li": 3.63}, "method": "Learned potentials made this structure. NEP89 quenched the two films, and PET-MAD relaxed them, and then, with every mass set to 25 u, melted the middle of the stack at 5000 K, held it at 3200 K for 4.5 ps, cooled it to 1400 K in 9 ps and then to 100 K, and relaxed it. r²SCAN at 500 eV (PAW, Γ point, dipole correction) then relaxed it for up to 12 steps, towards 0.12 eV/Å. Atoms tagged 0 stayed where the potentials put them, and those tagged 2 moved as one body. The undoped stacks' and crystalline oxides' values were calculated beforehand in the DFT code, with the same PAW files. A threshold shift is the vacuum step of a blank, which is the same stack with a layer of HfO₂, less this stack's. The blank's layer has as many cations as this one. What HSE06 adds to the blank is taken from a blank with eight. No cell was tested for whether bonds still join the silica to the hafnia.", "check_against_measurements": "At this dose the method failed its check. With La, Al and Y, mean shifts from the blank were 0.165 V off, where predicting no shift gives 0.166, though the three came out in the measured order. From the stack with no layer, which wasn't the check's zero, they were 0.05 V off. The measured values were interpolated or scaled from other doses, and the other elements and quantities are unchecked at this one. No measured shift was compared for Li.", "limits": "There is no silicon channel, gate metal or fixed charge, and the layer was put at the interface by hand. The potentials have no explicit long-range electrostatics. PET-MAD's energies favour large dipoles more than r²SCAN's do, so it probably exaggerates differences between layers. The slab's free faces can set its gap. The melt's height is fixed by an assumed volume for each oxide, which the added thickness mostly repeats.", "note": "This is one small glass. Its step scatters from glass to glass by 0.6 to 1.2 V, depending on the layer, so only the mean of many is a prediction. A state's shares are as the DFT code divides it among the atoms, and another division would give other shares.", "zero_of_the_shifts": "The blank only adds HfO₂ to HfO₂, which should shift nothing, yet its vacuum step lies 0.21 ± 0.05 V from that of the stack with no layer, for an unknown cause. So the zero of these shifts is unsure by about that much, and those from the blank were mostly more negative than the measured ones.", "threshold_shift_of_all_cells_V": {"mean": -0.721, "standard_error": 0.085, "cells": 127, "mean_from_the_stack_with_no_layer": -0.509}, "r2SCAN": {"vacuum_step_hafnia_less_silica_eV": -1.595, "slab_gap_eV": 3.79, "highest_filled_state_shares": {"O": 0.93, "Si": 0.05, "Hf": 0.0, "Li": 0.02}, "lowest_empty_state_shares": {"O": 0.39, "Si": 0.0, "Hf": 0.61, "Li": 0.0}, "threshold_shift_V": -0.248, "largest_force_left_eV_per_angstrom": 0.106, "dopants": {"Li": {"effective_coordination_number": 2.72, "oxygen_bond_angstrom": 1.936, "share_of_its_oxygens_on_Si": 0.5, "share_of_its_oxygens_on_Hf": 0.58}}, "Si_O_Si_bridges": 44, "oxygens_on_one_Si": 8, "O_O_bonds": 0}, "structure_from_the_learned_potentials": {"cell_angstrom": [10.5, 10.5, 27.0], "elements": "O Si O Si O O O Si Si Si Si O O O O O O O Si O O O O O O O O Si Si O O O Si Si Si Si O O O O O Si O Si Si O O Si O O O Si Si Si O O Si O O O O O O O O O O Si Si O O Si O O O Hf Hf O O O O Hf Hf O O Hf O O O Hf Hf O Hf O O O O O O Hf Hf Hf O Hf Hf O O O O O O O O O Hf Hf Hf O O O O Hf Hf O O O Hf O O Hf O Hf Hf O Hf O O O O Hf O O O O Li Li Li O O Li", "tags": "000111001000100001110011001000101100001100001110000111111100111110111110122111221122221221111121112222111211111111122221222222111121212122122222111111", "positions_angstrom": [[5.39, 8.342, 5.746], [2.246, 3.444, 5.83], [2.34, 6.485, 7.814], [2.395, 9.062, 11.42], [9.088, 5.15, 10.609], [6.166, 9.531, 12.561], [1.194, 2.421, 5.112], [0.856, 8.887, 6.328], [7.802, 4.326, 9.993], [4.861, 2.137, 6.444], [2.404, 6.354, 6.185], [0.125, 1.775, 7.437], [9.63, 9.392, 10.248], [1.341, 10.381, 5.891], [5.27, 7.155, 8.062], [6.27, 3.005, 6.456], [5.158, 4.375, 8.305], [3.479, 3.7, 10.118], [1.582, 1.433, 11.144], [5.486, 7.001, 12.969], [3.773, 2.955, 5.537], [7.704, 4.504, 8.34], [8.892, 9.768, 12.777], [2.893, 1.98, 17.37], [3.962, 6.274, 5.816], [1.108, 8.76, 7.926], [2.376, 8.173, 10.064], [6.443, 4.4, 7.309], [5.823, 9.786, 6.36], [7.312, 9.922, 5.771], [7.311, 0.141, 10.031], [1.628, 7.661, 5.59], [4.136, 2.433, 14.622], [7.079, 1.646, 10.568], [0.986, 2.712, 8.417], [5.941, 8.342, 8.917], [6.418, 5.698, 6.317], [5.719, 9.681, 7.988], [2.661, 0.194, 11.249], [0.907, 8.96, 12.129], [4.353, 1.982, 7.996], [0.433, 1.247, 5.934], [5.031, 0.62, 5.886], [8.786, 10.09, 6.324], [10.116, 9.871, 11.7], [5.342, 8.3, 10.425], [3.635, 8.636, 12.335], [1.553, 7.498, 8.828], [9.752, 8.802, 6.061], [9.444, 0.815, 5.472], [1.853, 4.984, 5.495], [2.65, 4.148, 11.462], [0.092, 5.183, 10.054], [5.221, 8.295, 12.057], [0.145, 0.906, 11.673], [2.089, 2.694, 12.009], [7.379, 0.018, 12.992], [5.528, 2.125, 10.242], [0.121, 3.906, 9.065], [8.699, 10.322, 7.939], [7.561, 8.222, 9.079], [6.502, 4.611, 10.812], [3.515, 3.965, 15.041], [0.308, 6.64, 9.38], [1.554, 1.768, 9.58], [2.088, 3.343, 7.429], [1.328, 5.02, 11.105], [8.335, 9.624, 9.312], [4.647, 3.095, 9.176], [8.166, 2.688, 10.058], [7.225, 1.396, 12.161], [5.295, 6.881, 6.46], [3.109, 9.614, 16.756], [7.764, 0.543, 21.884], [7.436, 9.293, 20.07], [4.905, 5.755, 17.753], [7.232, 0.485, 16.452], [0.823, 7.653, 18.163], [10.204, 0.548, 21.833], [4.907, 9.3, 19.874], [0.674, 9.308, 15.974], [1.92, 3.87, 16.595], [1.073, 4.043, 20.359], [2.513, 4.042, 21.886], [4.954, 7.548, 21.832], [8.909, 5.794, 21.459], [8.54, 9.166, 16.13], [7.764, 4.043, 21.888], [2.186, 2.293, 20.071], [9.639, 2.326, 17.759], [7.426, 7.512, 16.57], [0.845, 4.007, 18.259], [4.317, 5.877, 14.169], [5.744, 0.588, 18.094], [2.514, 0.542, 21.885], [5.238, 2.076, 15.846], [7.401, 0.405, 14.507], [0.745, 0.461, 18.149], [7.436, 2.295, 20.072], [3.658, 5.793, 21.46], [3.659, 9.292, 21.459], [6.323, 4.045, 20.36], [3.61, 4.95, 12.46], [9.912, 5.791, 17.709], [9.907, 9.298, 17.76], [2.186, 9.293, 20.071], [2.982, 7.06, 14.826], [6.119, 7.471, 18.226], [8.775, 7.555, 18.096], [8.876, 4.146, 18.06], [1.086, 5.756, 16.346], [6.06, 4.065, 18.168], [3.591, 7.337, 17.696], [4.809, 2.493, 13.198], [4.762, 2.488, 17.762], [1.072, 0.544, 20.36], [8.91, 2.294, 21.461], [10.204, 4.049, 21.829], [10.158, 2.3, 19.875], [8.566, 5.963, 16.136], [7.764, 7.543, 21.885], [1.074, 7.544, 20.357], [8.909, 9.293, 21.46], [2.513, 7.542, 21.883], [10.158, 9.303, 19.873], [10.157, 5.802, 19.874], [4.753, 9.127, 17.753], [8.663, 0.414, 17.989], [8.042, 2.293, 16.502], [2.027, 7.712, 16.458], [2.186, 5.792, 20.071], [1.825, 0.646, 16.317], [6.323, 7.544, 20.359], [0.526, 2.354, 16.185], [6.323, 0.543, 20.359], [5.626, 6.071, 15.873], [7.436, 5.793, 20.073], [10.205, 7.548, 21.83], [3.555, 4.324, 17.705], [3.659, 2.292, 21.461], [4.908, 2.299, 19.877], [4.954, 4.048, 21.832], [4.954, 0.545, 21.831], [4.907, 5.802, 19.875], [5.402, 3.881, 12.007], [9.657, 9.387, 14.662], [7.582, 4.127, 16.699], [2.876, 1.385, 14.76], [6.011, 9.146, 16.276], [4.455, 1.226, 11.945]]}, "structure_after_r2SCAN": {"cell_angstrom": [10.5, 10.5, 27.0], "elements": "O Si O Si O O O Si Si Si Si O O O O O O O Si O O O O O O O O Si Si O O O Si Si Si Si O O O O O Si O Si Si O O Si O O O Si Si Si O O Si O O O O O O O O O O Si Si O O Si O O O Hf Hf O O O O Hf Hf O O Hf O O O Hf Hf O Hf O O O O O O Hf Hf Hf O Hf Hf O O O O O O O O O Hf Hf Hf O O O O Hf Hf O O O Hf O O Hf O Hf Hf O Hf O O O O Hf O O O O Li Li Li O O Li", "tags": "000111001000100001110011001000101100001100001110000111111100111110111110122111221122221221111121112222111211111111122221222222111121212122122222111111", "positions_angstrom": [[5.39, 8.342, 5.746], [2.246, 3.444, 5.83], [2.34, 6.485, 7.814], [2.375, 9.046, 11.423], [9.075, 5.138, 10.606], [6.144, 9.471, 12.539], [1.194, 2.421, 5.112], [0.856, 8.887, 6.328], [7.791, 4.311, 9.991], [4.861, 2.137, 6.444], [2.404, 6.354, 6.185], [0.125, 1.775, 7.437], [9.629, 9.373, 10.241], [1.341, 10.381, 5.891], [5.27, 7.155, 8.062], [6.27, 3.005, 6.456], [5.158, 4.375, 8.305], [3.457, 3.673, 10.102], [1.555, 1.409, 11.132], [5.43, 6.939, 12.966], [3.773, 2.955, 5.537], [7.704, 4.504, 8.34], [8.86, 9.74, 12.762], [2.74, 1.908, 17.332], [3.962, 6.274, 5.816], [1.108, 8.76, 7.926], [2.371, 8.161, 10.068], [6.443, 4.4, 7.309], [5.823, 9.786, 6.36], [7.312, 9.922, 5.771], [7.309, 0.131, 10.021], [1.628, 7.661, 5.59], [4.022, 2.357, 14.603], [7.07, 1.633, 10.562], [0.986, 2.712, 8.417], [5.941, 8.342, 8.917], [6.418, 5.698, 6.317], [5.719, 9.681, 7.988], [2.634, 0.172, 11.241], [0.889, 8.937, 12.137], [4.353, 1.982, 7.996], [0.433, 1.247, 5.934], [5.031, 0.62, 5.886], [8.786, 10.09, 6.324], [10.098, 9.843, 11.701], [5.324, 8.267, 10.418], [3.613, 8.61, 12.334], [1.553, 7.498, 8.828], [9.752, 8.802, 6.061], [9.444, 0.815, 5.472], [1.853, 4.984, 5.495], [2.624, 4.116, 11.444], [0.08, 5.183, 10.051], [5.19, 8.236, 12.051], [0.123, 0.877, 11.672], [2.047, 2.672, 11.993], [7.339, -0.025, 12.974], [5.52, 2.109, 10.238], [0.121, 3.906, 9.065], [8.699, 10.322, 7.939], [7.559, 8.214, 9.078], [6.483, 4.573, 10.807], [3.391, 3.888, 15.008], [0.304, 6.639, 9.376], [1.54, 1.749, 9.571], [2.088, 3.343, 7.429], [1.311, 5.012, 11.107], [8.335, 9.616, 9.307], [4.648, 3.091, 9.177], [8.158, 2.677, 10.057], [7.203, 1.362, 12.153], [5.295, 6.881, 6.46], [2.949, 9.534, 16.747], [7.588, 0.462, 21.858], [7.26, 9.212, 20.044], [4.759, 5.671, 17.733], [7.096, 0.413, 16.439], [0.672, 7.577, 18.129], [10.029, 0.467, 21.807], [4.732, 9.219, 19.848], [0.527, 9.23, 15.93], [1.773, 3.799, 16.552], [0.898, 3.962, 20.333], [2.337, 3.961, 21.86], [4.779, 7.467, 21.806], [8.734, 5.713, 21.433], [8.397, 9.084, 16.113], [7.588, 3.962, 21.862], [2.011, 2.212, 20.045], [9.506, 2.246, 17.723], [7.284, 7.437, 16.561], [0.694, 3.924, 18.22], [4.23, 5.812, 14.167], [5.594, 0.508, 18.071], [2.338, 0.462, 21.859], [5.11, 2.006, 15.842], [7.309, 0.326, 14.492], [0.6, 0.382, 18.114], [7.26, 2.214, 20.046], [3.483, 5.712, 21.434], [3.484, 9.211, 21.433], [6.148, 3.964, 20.334], [3.588, 4.89, 12.45], [9.758, 5.706, 17.679], [9.762, 9.221, 17.734], [2.01, 9.212, 20.045], [2.861, 6.949, 14.805], [5.959, 7.395, 18.204], [8.616, 7.478, 18.087], [8.727, 4.059, 18.026], [0.928, 5.682, 16.321], [5.908, 3.981, 18.144], [3.447, 7.249, 17.631], [4.735, 2.409, 13.192], [4.6, 2.413, 17.748], [0.897, 0.463, 20.334], [8.734, 2.213, 21.435], [10.029, 3.968, 21.803], [9.983, 2.22, 19.849], [8.413, 5.889, 16.122], [7.589, 7.462, 21.859], [0.898, 7.463, 20.331], [8.734, 9.212, 21.434], [2.338, 7.461, 21.857], [9.982, 9.222, 19.847], [9.982, 5.721, 19.848], [4.599, 9.049, 17.718], [8.51, 0.333, 17.976], [7.93, 2.204, 16.449], [1.878, 7.632, 16.422], [2.01, 5.711, 20.045], [1.685, 0.571, 16.271], [6.148, 7.463, 20.333], [0.393, 2.274, 16.146], [6.147, 0.462, 20.333], [5.505, 5.977, 15.861], [7.261, 5.712, 20.047], [10.029, 7.468, 21.804], [3.402, 4.25, 17.664], [3.483, 2.212, 21.435], [4.733, 2.218, 19.851], [4.778, 3.967, 21.806], [4.779, 0.464, 21.805], [4.732, 5.721, 19.849], [5.407, 3.808, 12.032], [9.524, 9.277, 14.654], [7.45, 4.037, 16.64], [2.774, 1.292, 14.735], [5.854, 9.068, 16.246], [4.428, 1.157, 11.913]]}, "run_times": ["melt and quench of 2 cells with the learned potential PET-MAD, 64 runs (150 atoms): 2,123 to 4,184 s each on 4 vCPUs (AMD EPYC, Intel Xeon).", "r²SCAN relaxation, 127 runs (150 atoms): 63 to 584 s each on 16 vCPUs (AMD EPYC, Intel Xeon).", "HSE06 single point, 4 runs (150 atoms): 293 to 664 s each on 16 vCPUs (AMD EPYC)."]}